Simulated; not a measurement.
{"formula": "Cu2Au2Ge", "space_group": "C2/m", "property": "relaxed structure and formation energy", "method": {"name": "r²SCAN", "program": "dft", "known_error": "On alloys and other crystals with few anions or none in our tests, it missed measured formation enthalpies by 0.05 eV per atom and volumes by 1.5% on average. Its competing phases and elements may have used any of our builds. Put on one zero, their energies agreed within 0.13 meV per atom in nine of ten, but about one magnetic run in fifty ended in another state."}, "notes": ["A learned potential took the relaxation's first steps, and DFT finished it. No distortion of lower symmetry was looked for, except any that an order of spins or orbitals brings, so the crystal may be unstable against one.", "The values with spin–orbit coupling rest on a further run, with no atom moved. All the others leave it out.", "The hull is built from a list of measured and predicted phases of these elements, in the same method. Most of those were relaxed by a learned potential and then loosely by DFT, which in a few left the potential's cell as it was.", "In our tests the cohesive energies of 22 transition metals missed by 0.4 eV per atom on average, and a compound carries its elements' errors in proportion.", "The states at the Fermi level are averaged over about 0.1 eV.", "The formation energy is relative to fcc Cu, fcc Au and diamond Ge.", "Our list of phases has no other structure of this formula, so none was compared."], "caution": "Some of these results are doubtful; see the notes after them.", "values": {"formation_energy_eV_per_atom": 0.09, "energy_above_hull_meV_per_atom": 134, "cohesive_energy_eV_per_atom": 3.61, "band_gap_eV": 0.0, "states_at_fermi_level_per_eV_per_atom": 0.26, "unenhanced_sommerfeld_coefficient_mJ_per_K2_per_mol_of_atoms": 0.61, "density_g_per_cm3": 13.03, "volume_Å3_per_atom": 15.13, "magnetic_order": "none", "formation_energy_with_spin_orbit_eV_per_atom": 0.083, "band_gap_with_spin_orbit_eV": 0.0, "states_at_fermi_level_with_spin_orbit_per_eV_per_atom": 0.26, "dimensions_of_bonding": 3, "is_polar": false, "nearest_neighbours_Å": {"Cu–Ge": 2.52, "Au–Ge": 2.68}, "neighbours": {"Cu": "2 Ge at 2.52 and 2.88 Å, 3 Cu (1 at 2.61 and 2 at 2.66 Å) and 5 Au at 2.71 to 2.89 Å", "Au": "3 Ge (1 at 2.68 and 2 at 2.73 Å), 5 Cu at 2.71 to 2.89 Å and 4 Au (1 at 2.76, 1 at 2.87 and 2 at 3.20 Å)", "Ge": "4 Cu (2 at 2.52 and 2 at 2.88 Å) and 6 Au (2 at 2.68 and 4 at 2.73 Å)"}, "lowest_mixture_of_other_formulas": [{"formula": "CuAu", "space_group": "P4/mmm", "share_of_atoms": 0.8, "formation_energy_eV_per_atom": -0.055, "structure_is_from": "the Materials Project"}, {"formula": "Ge", "share_of_atoms": 0.2}], "energy_above_that_mixture_meV_per_atom": 134}, "structure": {"cell": {"a": 7.389, "b": 4.644, "c": 4.753, "beta": 111.9}, "sites": [["Cu", "4i", 0.1877, 0, 0.5657], ["Au", "4i", 0.3904, 0, 0.1933], ["Ge", "2a", 0, 0, 0]], "relaxed_in": "r²SCAN", "before_relaxation": {"source": "a calculated one from the Alexandria database", "space_group": "C2/m", "cell": {"a": 7.57, "b": 4.535, "c": 5.038, "beta": 115.33}, "sites": [["Cu", "4i", 0.1875, 0, 0.5589], ["Au", "4i", 0.3939, 0, 0.1936], ["Ge", "2a", 0, 0, 0]]}}, "notes_on_the_results": {"notes": ["In a separate calculation of its elastic constants at 0 K, a strain lowered the structure's energy, so it came out mechanically unstable. These values are for it undistorted.", "No lower state came from starting with parallel spins."]}, "run_times": {"relaxation_and_ground_state": ["The learned potential PET-MAD, first guess at the structure, which DFT may not use (5 atoms): 9 s on 4 vCPUs (AMD EPYC).", "r²SCAN single point, 5 runs (5 atoms): from 9 s (144 k-points, spin-polarised) to 26 s (1,296 k-points) on 4 vCPUs (AMD EPYC), summing to 71 s.", "r²SCAN relaxation, 2 runs (5 atoms): 8 s (480 k-points, 8 steps) and 15 s (1,296 k-points, 5 steps) on 16 vCPUs (AMD EPYC).", "r²SCAN single point with band energies (5 atoms, 576 k-points, bands at 756 k-points): 24 s on 16 vCPUs (Intel Xeon).", "r²SCAN single point with density of states (5 atoms, 240 k-points, 1,920-point k-mesh for the density of states): 18 s on 4 vCPUs (AMD EPYC).", "r²SCAN+SOC single point with density of states (5 atoms, 240 k-points, 1,920-point k-mesh for the density of states): 22 s on 16 vCPUs (AMD EPYC).", "Together these used 25 vCPU-minutes."]}}